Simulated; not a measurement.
{"formula": "Sc5Sb2Te2", "space_group": "Cmce", "property": "relaxed structure and formation energy", "method": {"name": "r²SCAN", "program": "dft", "known_error": "On compounds other than oxides and halides in our tests, it missed measured formation enthalpies by 0.06 eV per atom and volumes by 1.6% on average. Its competing phases and elements may have used any of our builds. Put on one zero, their energies agreed within 0.13 meV per atom in nine of ten, but about one magnetic run in fifty ended in another state."}, "notes": ["A learned potential took the relaxation's first steps, and DFT finished it. No distortion of lower symmetry was looked for, except any that an order of spins or orbitals brings, so the crystal may be unstable against one.", "The values with spin–orbit coupling rest on a further run, with no atom moved and the spins started along c. All the others leave it out.", "The hull is built from a list of measured and predicted phases of these elements, in the same method. Most of those were relaxed by a learned potential and then loosely by DFT, which in a few left the potential's cell as it was.", "In our tests the cohesive energies of 22 transition metals missed by 0.4 eV per atom on average, and a compound carries its elements' errors in proportion.", "The states at the Fermi level are averaged over about 0.1 eV.", "A label such as Sc1 counts that element's sites, in the structure's order.", "The formation energy is relative to hcp Sc (ferromagnetic in r²SCAN, unlike the real metal; the moments lower that metal by about 40 meV per Sc atom), rhombohedral Sb and trigonal Te.", "Our list of phases has no other structure of this formula, so none was compared."], "caution": "Some of these results are doubtful; see the notes after them.", "values": {"formation_energy_eV_per_atom": -1.072, "energy_above_hull_meV_per_atom": 90, "cohesive_energy_eV_per_atom": 4.38, "band_gap_eV": 0.0, "states_at_fermi_level_per_eV_per_atom": 0.82, "unenhanced_sommerfeld_coefficient_mJ_per_K2_per_mol_of_atoms": 1.94, "density_g_per_cm3": 5.62, "volume_Å3_per_atom": 23.77, "magnetic_order": "ferromagnetic", "kind_of_order_is_decided_in_this_method": false, "net_moment_μB_per_formula_unit": 0.61, "formation_energy_with_spin_orbit_eV_per_atom": -1.067, "band_gap_with_spin_orbit_eV": 0.0, "states_at_fermi_level_with_spin_orbit_per_eV_per_atom": 0.83, "dimensions_of_bonding": 3, "is_polar": false, "nearest_neighbours_Å": {"Sc–Sb": 2.9, "Sc–Te": 2.91}, "neighbours": {"Sc1": "2 Te at 2.91 Å, 4 Sb (2 at 2.93 and 2 at 2.96 Å) and 8 Sc (4 at 3.48 and 4 at 3.50 Å)", "Sc2": "3 Sb (1 at 2.90 and 2 at 3.02 Å), 3 Te (1 at 2.93, 1 at 3.05 and 1 at 3.08 Å) and 4 Sc at 3.38 to 3.66 Å", "Sb": "8 Sc at 2.90 to 3.02 Å and 1 Sb at 3.18 Å", "Te": "7 Sc at 2.91 to 3.08 Å"}, "lowest_mixture_of_other_formulas": [{"formula": "Sc2SbTe", "space_group": "P6_3/mmc", "share_of_atoms": 0.444, "formation_energy_eV_per_atom": -1.27, "structure_is_by_analogy": true}, {"formula": "Sc2Sb", "space_group": "P4/nmm", "share_of_atoms": 0.333, "formation_energy_eV_per_atom": -0.899, "structure_is_from": "the Materials Project"}, {"formula": "ScTe", "space_group": "P6_3/mmc", "share_of_atoms": 0.222, "formation_energy_eV_per_atom": -1.342, "structure_is_from": "the Materials Project"}], "energy_above_that_mixture_meV_per_atom": 90}, "structure": {"cell": {"a": 14.473, "b": 7.691, "c": 7.686}, "sites": [["Sc", "4a", 0, 0, 0], ["Sc", "16g", 0.1337, 0.154, 0.343], ["Sb", "8f", 0, 0.1477, 0.6445], ["Te", "8d", 0.2008, 0, 0]], "relaxed_in": "r²SCAN", "before_relaxation": {"source": "a calculated one from the Alexandria database", "space_group": "Cmce", "cell": {"a": 14.556, "b": 7.678, "c": 7.667}, "sites": [["Sc", "4a", 0, 0, 0], ["Sc", "16g", 0.1345, 0.1557, 0.3425], ["Sb", "8f", 0, 0.1466, 0.6439], ["Te", "8d", 0.2007, 0, 0]]}}, "notes_on_the_results": {"notes": ["Through its 2 Te, Sc1 shares corners with 12 Sc (Sc–Te–Sc 71 to 145°). Through its 3 Te, Sc2 shares edges with 2 Sc, and corners with 14 Sc (Sc–Te–Sc 70 to 145°). That count leaves out Sb.", "The magnetic order is undecided, since the lowest states are too close to rank with confidence. DFT often gives a metal weak moments that the real one lacks, so this one's may not be real."]}, "run_times": {"relaxation_and_ground_state": ["The learned potential PET-MAD, first guess at the structure, which DFT may not use (18 atoms): 12 s on 4 vCPUs (Intel Xeon).", "r²SCAN single point, 8 runs (18 atoms): from 15 s (90 k-points, light settings) to 2.4 min (90 k-points, spin-polarised, light settings) on 4 vCPUs (AMD EPYC), summing to 7.9 min.", "r²SCAN single point, 4 runs (18 atoms): from 20 s (200 k-points, spin-polarised) to 38 s (90 k-points, spin-polarised, light settings) on 16 vCPUs, summing to 1.9 min.", "r²SCAN single point (18 atoms, 90 k-points, spin-polarised, light settings): 3 s on one H100 GPU.", "r²SCAN relaxation, 2 runs (18 atoms): 19 s (200 k-points, 4 steps) and 26 s (90 k-points, spin-polarised, 5 steps) on 16 vCPUs (AMD EPYC).", "r²SCAN relaxation (18 atoms, 90 k-points, 4 steps): 44 s on 4 vCPUs (Intel Xeon 6975P-C).", "r²SCAN single point with band energies (18 atoms, 200 k-points, bands at 122 k-points, spin-polarised): 45 s on 16 vCPUs (AMD EPYC).", "r²SCAN single point with density of states (18 atoms, 48 k-points, 384-point k-mesh for the density of states, spin-polarised): 37 s on 16 vCPUs (Intel Xeon).", "r²SCAN+SOC single point with density of states (18 atoms, 48 k-points, 384-point k-mesh for the density of states): 7.6 min on 16 vCPUs (AMD EPYC).", "Together these used 3.7 vCPU-hours and 3 s of an H100."]}}